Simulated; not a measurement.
{"formula": "LaPtGa3", "space_group": "I-4m2", "property": "orbital make-up of the electronic states", "method": {"name": "r²SCAN, with Löwdin's projections of the states", "program": "our DFT code", "known_error": "In our tests on 61 crystals, our DFT code and VASP agreed within 0.05 eV on a centre and 1 point on a share nine times in ten, but another choice of orbitals often changes a share by 10 to 60% of itself, and typically moves a centre by 0.1 eV, or by 0.3 for an early metal's d and 0.7 for a metal's p."}, "notes": ["Our DFT code projects the states on free atoms' orbitals, made orthogonal by Löwdin's method, and our own script averages over energy, so counts and shares are approximate.", "A shell's centre is the mean energy of the middle 80% of its filled states, over all its element's atoms, and its marks are the means around their 10% and 90% points. Its count includes its share of the bonds, so a formally empty shell has one too.", "Energies are from the Fermi level, and states are counted down to −12 eV, or −17 for La 5d, Ga 4s and Ga 4p. A shell may have gaps between its marks, so its centre is a mean and needn't be a level. Weight in a distant band can pull a mark far out, and the centre too.", "Densities of states are of both spins, and are converged to about 5%, except beside narrow peaks and in dips. Those at the Fermi level are averaged over about 0.1 eV, so beside a steep edge they take in its tail.", "The rest of the states lies in shells that aren't named, such as most elements' outer s, or in no orbital, as between the atoms. Most metals' empty p shells aren't projected on, so their neighbours' counts and shares take in part of that weight.", "The d shell of La is wide enough to take in part of the neighbours' states, so its weight in the filled states and at the Fermi level can be too high.", "The f shell of La is empty in the free atom, so its count is mixed in from other states, and its weight in the filled states and at the Fermi level depends much on the projection.", "These states are calculated without spin–orbit coupling, which would split Pt 5d."], "structure": {"cell": {"a": 4.298, "c": 10.621}, "sites": [["La", "2a", 0, 0, 0], ["Pt", "2c", 0, 0.5, 0.25], ["Ga", "2d", 0, 0.5, 0.75], ["Ga", "4e", 0, 0, 0.3812]], "relaxed_in": "r²SCAN", "starting_structure": "a calculated one from the Materials Project"}, "values": {"filled_shells": {"La 5d": {"electrons_per_atom": 2.1, "centre_eV": -2.33, "lower_mark_eV": -7.2, "upper_mark_eV": -0.3}, "La 4f": {"electrons_per_atom": 0.2, "centre_eV": -1.78, "lower_mark_eV": -4.9, "upper_mark_eV": -0.2}, "Pt 5d": {"electrons_per_atom": 9.0, "centre_eV": -3.22, "lower_mark_eV": -4.7, "upper_mark_eV": -1.4}, "Ga 4s": {"electrons_per_atom": 1.0, "centre_eV": -6.97, "lower_mark_eV": -9.5, "upper_mark_eV": -2.1}, "Ga 4p": {"electrons_per_atom": 2.1, "centre_eV": -3.31, "lower_mark_eV": -7.7, "upper_mark_eV": -0.6}}, "states_at_the_fermi_level_per_eV_per_atom": 0.4, "mean_states_per_eV_per_atom_in_ranges_from_the_fermi_level": {"−1.5 to 0 eV": 0.53, "−0.3 to 0 eV": 0.47, "0 to 0.3 eV": 0.35, "0 to 1.5 eV": 0.28}, "shares_at_the_fermi_level_percent": {"Ga 4p": 39, "La 5d": 31, "Pt 5d": 14, "Ga 4s": 5, "La 4f": 4, "the rest": 6}, "states_at_the_fermi_level_per_eV_per_atom_of_its_element": {"La 5d": 0.62, "La 4f": 0.084, "Pt 5d": 0.29, "Ga 4s": 0.032, "Ga 4p": 0.26}}, "ground_state": {"method": "r²SCAN", "program": "our DFT code", "energy_above_hull_meV_per_atom": 92, "magnetic_order": "none"}, "notes_on_the_results": {"notes": ["Within 1.5 eV of the Fermi level the density of states, per eV and atom and averaged over about 0.1 eV, is highest (0.76) at −0.70 eV. It stays above half of that from −2.12 to +0.08 eV, which reaches beyond those 1.5 eV. Within 1.5 eV of the Fermi level it is lowest (0.17) at +1.35 eV.", "The remaining notes are on the crystal's structure and ground state.", "The crystal lies 92 meV per atom above another structure of this formula, one built by analogy in space group Cmcm."]}, "run_times": {"this_property": ["Our DFT code, r²SCAN single point with density of states (5 atoms, 9×9×9 k-mesh, 17×17×17 k-mesh for the density of states): 50 s on 4 vCPUs (AMD EPYC)."]}}